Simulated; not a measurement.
{"material": "amorphous SiO₂/largely crystalline HfO₂ with an oxide layer of 75% B and 25% Li", "family": "dipole layers between amorphous silica and largely crystalline hafnia", "design": {"dopant": "Li", "codopant": "B", "share": 75}, "added_cations_1e14_per_cm2": {"B": 5.44, "Li": 1.81}, "method": "Learned potentials made this structure. NEP89 quenched the two films, and PET-MAD relaxed them, and then, with every mass set to 25 u, melted the middle of the stack at 5000 K, held it at 3200 K for 4.5 ps, cooled it to 1400 K in 9 ps and then to 100 K, and relaxed it. r²SCAN at 500 eV (PAW, Γ point, dipole correction) then relaxed it for up to 12 steps, towards 0.12 eV/Å. Atoms tagged 0 stayed where the potentials put them, and those tagged 2 moved as one body. The undoped stacks' and crystalline oxides' values were calculated beforehand in the DFT code, with the same PAW files. A threshold shift is the vacuum step of a blank, which is the same stack with a layer of HfO₂, less this stack's.", "check_against_measurements": "This method missed its check: for six elements, differences between mean shifts were 0.32 V off, where 0.25 was allowed and predicting no change gives 0.44. That supports a large change's direction, and not its size. The other quantities are unchecked. No measured shift was compared for B. No measured shift was compared for Li.", "limits": "There is no silicon channel, gate metal or fixed charge, and the layer was put at the interface by hand. The potentials have no explicit long-range electrostatics. PET-MAD's energies favour large dipoles more than r²SCAN's do, so it probably exaggerates differences between layers. The slab's free faces can set its gap. The melt's height is fixed by an assumed volume for each oxide, which the added thickness mostly repeats.", "note": "This is one small glass. Its step scatters from glass to glass by 0.6 to 1.2 V, depending on the layer, so only the mean of many is a prediction. A state's shares are as the DFT code divides it among the atoms, and another division would give other shares.", "zero_of_the_shifts": "The blank only adds HfO₂ to HfO₂, which should shift nothing, yet its vacuum step lies 0.26 ± 0.05 V from that of the stack with no layer, for an unknown cause. So the zero of these shifts is unsure by about that much, and those from the blank were mostly more negative than the measured ones.", "threshold_shift_of_all_cells_V": {"mean": -0.619, "standard_error": 0.096, "cells": 128, "mean_from_the_stack_with_no_layer": -0.355}, "r2SCAN": {"vacuum_step_hafnia_less_silica_eV": -0.248, "slab_gap_eV": 3.825, "highest_filled_state_shares": {"Si": 0.0, "O": 0.92, "Hf": 0.01, "B": 0.05, "Li": 0.02}, "lowest_empty_state_shares": {"Si": 0.37, "O": 0.62, "Hf": 0.01, "B": 0.0, "Li": 0.0}, "threshold_shift_V": -0.373, "largest_force_left_eV_per_angstrom": 0.062, "dopants": {"B": {"effective_coordination_number": 3.04, "oxygen_bond_angstrom": 1.382, "share_of_its_oxygens_on_Si": 0.2, "share_of_its_oxygens_on_Hf": 0.6}, "Li": {"effective_coordination_number": 2.89, "oxygen_bond_angstrom": 1.958, "share_of_its_oxygens_on_Si": 0.83, "share_of_its_oxygens_on_Hf": 0.67}}, "Si_O_Si_bridges": 41, "oxygens_on_one_Si": 14, "O_O_bonds": 0}, "structure_from_the_learned_potentials": {"cell_angstrom": [10.5, 10.5, 29.0], "elements": "Si O O Si Si O O O O Si O O O Si O Si O Si O O O O Si O Si Si Si Si O O Si O O O Si Si Si Si O O O O Si O O O Si O O O O O O O O Si O O O O O O O O O Si O Si O Si O Si O O O Hf O O Hf O Hf Hf Hf O O Hf Hf O Hf O O O Hf O Hf O O O O O Hf Hf O O Hf O Hf O O O O O O Hf Hf O O Hf O O O O O Hf O Hf O O O Hf O Hf O O O Hf Hf O O Hf O O O O B B O O O Li B Li O O B O O B B O O O", "tags": "011110101110101011011100011100110011010010000101001111111101111000100001212211212121211222211211112122212211112111122122121122222212211212112121111111111111111111", "positions_angstrom": [[6.169, 8.598, 8.724], [0.586, 8.929, 17.977], [9.886, 3.102, 10.046], [9.731, 9.993, 11.097], [7.551, 6.933, 14.89], [3.147, 6.063, 6.964], [3.276, 5.133, 10.698], [7.966, 6.501, 6.221], [5.274, 8.538, 10.172], [7.865, 5.916, 12.048], [8.287, 6.532, 13.467], [3.481, 0.656, 8.384], [4.289, 4.828, 13.517], [1.668, 5.991, 7.654], [8.526, 9.771, 12.176], [1.436, 3.488, 6.355], [1.9, 1.004, 13.537], [0.148, 10.498, 17.648], [7.749, 8.847, 8.915], [2.185, 3.152, 14.651], [5.093, 0.78, 10.424], [2.227, 7.269, 11.666], [9.06, 3.06, 6.701], [9.16, 4.525, 7.345], [2.323, 1.757, 8.572], [10.152, 3.973, 11.38], [5.497, 4.188, 12.7], [1.969, 6.064, 10.635], [2.502, 4.258, 5.342], [5.231, 5.897, 5.564], [8.727, 7.772, 9.666], [8.732, 4.593, 11.791], [0.892, 1.212, 9.093], [1.892, 6.64, 9.134], [4.927, 9.836, 11.17], [1.662, 2.643, 13.209], [6.396, 6.218, 6.708], [1.952, 10.144, 12.574], [6.425, 4.864, 7.645], [9.197, 1.808, 7.734], [4.336, 4.135, 16.194], [5.918, 7.503, 7.564], [6.14, 3.351, 7.068], [2.119, 2.193, 7.019], [5.834, 2.175, 8.138], [5.053, 3.412, 11.332], [3.899, 4.96, 5.992], [3.421, 9.883, 11.868], [10.445, 3.09, 5.76], [4.702, 3.563, 6.319], [3.573, 7.418, 14.086], [3.082, 2.888, 9.449], [0.658, 5.186, 11.008], [0.203, 3.103, 12.66], [6.3, 5.536, 12.209], [3.527, 3.557, 10.838], [6.435, 3.191, 13.564], [9.116, 0.598, 10.088], [7.493, 2.953, 6.186], [1.439, 6.114, 13.92], [7.95, 6.957, 10.823], [9.952, 8.579, 10.331], [1.074, 0.707, 16.537], [9.209, 6.753, 8.552], [0.376, 6.528, 6.734], [5.028, 0.92, 8.802], [0.704, 10.446, 11.586], [9.854, 1.72, 9.217], [5.696, 10.062, 8.302], [9.309, 6.097, 7.104], [1.32, 4.409, 7.715], [2.134, 7.412, 13.291], [7.43, 10.051, 21.84], [9.111, 7.847, 19.632], [2.176, 2.316, 23.606], [5.68, 3.687, 22.13], [6.954, 5.675, 15.709], [6.29, 7.938, 14.638], [3.932, 6.271, 23.233], [2.215, 8.834, 20.07], [2.179, 3.686, 22.133], [7.152, 6.952, 19.579], [9.179, 8.937, 22.133], [4.522, 0.603, 19.276], [5.682, 5.125, 23.657], [5.991, 10.044, 18.496], [0.755, 7.546, 19.529], [7.428, 7.525, 21.649], [0.432, 6.272, 23.233], [0.427, 7.524, 21.649], [9.179, 7.567, 23.606], [7.427, 5.195, 18.58], [3.832, 7.668, 19.425], [5.681, 10.376, 23.656], [0.343, 2.765, 19.404], [3.471, 10.032, 15.228], [8.932, 2.83, 17.616], [10.424, 6.433, 17.893], [2.176, 7.566, 23.608], [8.873, 7.5, 15.624], [2.179, 8.936, 22.134], [7.431, 6.272, 23.232], [3.924, 7.524, 21.65], [7.345, 1.319, 12.4], [0.43, 1.023, 23.231], [0.429, 10.05, 21.843], [2.705, 1.266, 15.675], [7.159, 8.142, 17.928], [5.238, 6.267, 18.981], [9.154, 3.532, 20.089], [0.426, 2.274, 21.647], [4.382, 6.569, 16.306], [2.31, 6.391, 19.252], [7.458, 2.941, 19.068], [5.767, 5.27, 17.215], [9.179, 10.375, 23.656], [3.923, 2.274, 21.647], [4.655, 8.538, 15.763], [0.431, 4.801, 21.843], [2.18, 10.374, 23.657], [7.227, 0.999, 18.94], [5.677, 2.317, 23.602], [2.218, 3.248, 19.948], [3.118, 5.408, 15.122], [2.182, 5.124, 23.658], [3.93, 1.023, 23.231], [9.177, 2.317, 23.602], [3.93, 4.8, 21.843], [5.677, 7.566, 23.604], [9.18, 3.688, 22.131], [5.667, 3.462, 20.078], [7.43, 1.023, 23.229], [3.929, 10.05, 21.843], [0.247, 0.886, 18.989], [6.853, 1.074, 14.636], [5.679, 8.938, 22.132], [4.065, 2.448, 19.446], [7.425, 2.276, 21.646], [5.759, 8.627, 20.037], [9.133, 8.178, 17.43], [9.181, 5.126, 23.656], [4.875, 1.856, 15.649], [7.43, 4.803, 21.841], [0.399, 4.094, 17.795], [7.335, 10.441, 12.306], [6.865, 1.905, 13.534], [4.322, 8.754, 17.773], [3.397, 2.3, 17.393], [9.598, 4.385, 15.806], [10.212, 5.769, 14.785], [0.722, 5.431, 17.369], [5.195, 6.916, 13.188], [2.618, 2.866, 11.956], [1.709, 5.614, 16.508], [9.661, 3.758, 16.926], [5.693, 3.105, 17.672], [6.122, 9.771, 12.285], [4.608, 2.849, 16.728], [5.914, 0.921, 15.598], [9.155, 10.14, 17.134], [1.498, 8.892, 13.484], [5.922, 10.316, 16.403]]}, "structure_after_r2SCAN": {"cell_angstrom": [10.5, 10.5, 29.0], "elements": "Si O O Si Si O O O O Si O O O Si O Si O Si O O O O Si O Si Si Si Si O O Si O O O Si Si Si Si O O O O Si O O O Si O O O O O O O O Si O O O O O O O O O Si O Si O Si O Si O O O Hf O O Hf O Hf Hf Hf O O Hf Hf O Hf O O O Hf O Hf O O O O O Hf Hf O O Hf O Hf O O O O O O Hf Hf O O Hf O O O O O Hf O Hf O O O Hf O Hf O O O Hf Hf O O Hf O O O O B B O O O Li B Li O O B O O B B O O O", "tags": "011110101110101011011100011100110011010010000101001111111101111000100001212211212121211222211211112122212211112111122122121122222212211212112121111111111111111111", "positions_angstrom": [[6.169, 8.598, 8.724], [0.685, 8.897, 18.024], [9.88, 3.102, 10.043], [9.77, 9.98, 11.096], [7.624, 6.927, 14.926], [3.147, 6.063, 6.964], [3.338, 5.133, 10.661], [7.966, 6.501, 6.221], [5.283, 8.532, 10.164], [7.917, 5.921, 12.065], [8.324, 6.555, 13.477], [3.481, 0.656, 8.384], [4.353, 4.817, 13.526], [1.668, 5.991, 7.654], [8.573, 9.746, 12.178], [1.436, 3.488, 6.355], [1.952, 0.98, 13.533], [0.253, 10.455, 17.66], [7.749, 8.847, 8.915], [2.244, 3.129, 14.65], [5.098, 0.77, 10.421], [2.257, 7.234, 11.686], [9.06, 3.06, 6.701], [9.16, 4.525, 7.345], [2.323, 1.757, 8.572], [10.199, 3.952, 11.384], [5.551, 4.163, 12.701], [2.016, 6.048, 10.632], [2.502, 4.258, 5.342], [5.231, 5.897, 5.564], [8.735, 7.778, 9.665], [8.806, 4.611, 11.818], [0.892, 1.212, 9.093], [1.892, 6.64, 9.134], [4.954, 9.823, 11.173], [1.716, 2.615, 13.213], [6.396, 6.218, 6.708], [1.989, 10.111, 12.589], [6.425, 4.864, 7.645], [9.197, 1.808, 7.734], [4.403, 4.098, 16.215], [5.918, 7.503, 7.564], [6.14, 3.351, 7.068], [2.119, 2.193, 7.019], [5.834, 2.175, 8.138], [5.099, 3.405, 11.322], [3.899, 4.96, 5.992], [3.458, 9.856, 11.884], [10.445, 3.09, 5.76], [4.702, 3.563, 6.319], [3.625, 7.402, 14.107], [3.089, 2.882, 9.454], [0.731, 5.135, 11.001], [0.256, 3.053, 12.641], [6.362, 5.506, 12.219], [3.57, 3.556, 10.837], [6.481, 3.164, 13.569], [9.14, 0.589, 10.095], [7.493, 2.953, 6.186], [1.497, 6.084, 13.952], [7.984, 6.958, 10.834], [9.977, 8.584, 10.297], [1.178, 0.641, 16.532], [9.209, 6.753, 8.552], [0.376, 6.528, 6.734], [5.028, 0.92, 8.802], [0.745, 10.413, 11.59], [9.854, 1.72, 9.217], [5.696, 10.062, 8.302], [9.309, 6.097, 7.104], [1.32, 4.409, 7.715], [2.189, 7.38, 13.315], [7.526, 9.982, 21.89], [9.191, 7.804, 19.668], [2.272, 2.247, 23.655], [5.777, 3.618, 22.18], [7.028, 5.661, 15.73], [6.354, 7.925, 14.69], [4.028, 6.202, 23.283], [2.304, 8.786, 20.113], [2.276, 3.617, 22.182], [7.244, 6.91, 19.623], [9.276, 8.868, 22.183], [4.615, 0.546, 19.312], [5.779, 5.056, 23.706], [6.086, 9.996, 18.531], [0.844, 7.511, 19.575], [7.525, 7.456, 21.698], [0.528, 6.203, 23.283], [0.523, 7.455, 21.698], [9.276, 7.498, 23.656], [7.504, 5.158, 18.616], [3.918, 7.622, 19.477], [5.778, 10.306, 23.706], [0.457, 2.722, 19.474], [3.554, 10.022, 15.234], [8.969, 2.793, 17.629], [10.511, 6.405, 17.922], [2.273, 7.496, 23.658], [8.959, 7.474, 15.649], [2.275, 8.867, 22.184], [7.528, 6.203, 23.282], [4.021, 7.455, 21.699], [7.404, 1.298, 12.421], [0.526, 0.954, 23.28], [0.526, 9.981, 21.892], [2.792, 1.256, 15.688], [7.251, 8.1, 17.959], [5.319, 6.238, 18.989], [9.246, 3.463, 20.132], [0.522, 2.205, 21.696], [4.458, 6.534, 16.316], [2.394, 6.354, 19.283], [7.549, 2.885, 19.118], [5.847, 5.233, 17.246], [9.276, 10.306, 23.706], [4.02, 2.205, 21.697], [4.713, 8.522, 15.809], [0.528, 4.732, 21.893], [2.277, 10.305, 23.707], [7.32, 0.943, 18.981], [5.774, 2.248, 23.652], [2.324, 3.202, 20.0], [3.184, 5.37, 15.167], [2.279, 5.055, 23.708], [4.027, 0.954, 23.281], [9.273, 2.248, 23.652], [4.027, 4.731, 21.893], [5.774, 7.498, 23.654], [9.276, 3.619, 22.18], [5.757, 3.397, 20.122], [7.527, 0.954, 23.279], [4.026, 9.981, 21.893], [0.366, 0.867, 18.984], [6.928, 1.056, 14.663], [5.776, 8.869, 22.182], [4.16, 2.387, 19.487], [7.522, 2.207, 21.696], [5.854, 8.58, 20.078], [9.222, 8.141, 17.464], [9.277, 5.056, 23.706], [4.951, 1.828, 15.676], [7.527, 4.734, 21.89], [0.446, 4.058, 17.868], [7.386, 10.426, 12.306], [6.925, 1.883, 13.556], [4.408, 8.708, 17.81], [3.479, 2.257, 17.428], [9.696, 4.344, 15.844], [10.294, 5.75, 14.862], [0.789, 5.379, 17.417], [5.245, 6.814, 13.305], [2.682, 2.866, 11.97], [1.784, 5.54, 16.555], [9.722, 3.714, 16.966], [5.768, 3.078, 17.703], [6.167, 9.77, 12.265], [4.679, 2.819, 16.767], [5.99, 0.896, 15.628], [9.26, 10.095, 17.147], [1.536, 8.859, 13.496], [5.999, 10.294, 16.437]]}, "run_times": ["melt and quench of 2 cells with the learned potential PET-MAD, 64 runs (162 atoms): 2,270 to 5,914 s each on 4 vCPUs (AMD EPYC, Intel Xeon).", "r²SCAN relaxation, 128 runs (162 atoms): 100 to 643 s each on 16 vCPUs (AMD EPYC, Intel Xeon).", "HSE06 single point, 4 runs (162 atoms): 391 to 588 s each on 16 vCPUs (AMD EPYC)."]}